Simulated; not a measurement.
{"formula": "Rb2SrI3Br", "space_group": "Immm", "property": "relaxed structure and formation energy", "method": {"name": "r²SCAN+rVV10", "program": "our DFT code"}, "notes": ["A learned potential took the relaxation's first steps, and DFT finished it. No distortion of lower symmetry was looked for, except any that an order of spins or orbitals brings, so the crystal may be unstable against one.", "The values with spin–orbit coupling rest on a further run, with no atom moved. All the others leave it out. In our tests on six compounds, our DFT code and VASP differed by 0.01 eV per atom on average in the coupling's effect on the formation energy.", "The hull is built from a list of measured and predicted phases of these elements, in the same method. Most of those were relaxed by a learned potential and then loosely by DFT, which in a few left the potential's cell as it was.", "A label such as I1 counts that element's sites, in the structure's order.", "The formation energy is relative to bcc Rb, fcc Sr (ferromagnetic in r²SCAN+rVV10, unlike the real metal; the moments lower that metal by about 8 meV per Sr atom), solid I₂ and solid Br₂.", "Our list of phases has no other structure of this formula, so none was compared.", "The gap of a halide in r²SCAN+rVV10 is typically 25 to 35% too narrow, by our tests.", "With spin–orbit coupling a gap in r²SCAN+rVV10 is usually too narrow, so it needn't be nearer the real one than the gap without."], "structure": {"cell": {"a": 5.835, "b": 6.262, "c": 18.646}, "sites": [["Rb", "4i", 0, 0, 0.3633], ["Sr", "2a", 0, 0, 0], ["I", "2d", 0.5, 0, 0.5], ["I", "4i", 0, 0, 0.1727], ["Br", "2b", 0, 0.5, 0.5]], "relaxed_in": "r²SCAN+rVV10", "before_relaxation": {"source": "a calculated one from the Alexandria database", "space_group": "Immm", "cell": {"a": 5.953, "b": 6.401, "c": 18.965}, "sites": [["Rb", "4i", 0, 0, 0.361], ["Sr", "2a", 0, 0, 0], ["I", "2d", 0.5, 0, 0.5], ["I", "4i", 0, 0, 0.1714], ["Br", "2b", 0, 0.5, 0.5]]}}, "values": {"formation_energy_eV_per_atom": -1.849, "energy_above_hull_meV_per_atom": 77, "cohesive_energy_eV_per_atom": 3.2, "band_gap_eV": 4.13, "gap_is_direct": false, "least_direct_gap_eV": 4.2, "density_g_per_cm3": 3.51, "volume_Å3_per_atom": 48.66, "magnetic_order": "none", "formation_energy_with_spin_orbit_eV_per_atom": -1.836, "band_gap_with_spin_orbit_eV": 3.92, "least_direct_gap_with_spin_orbit_eV": 3.92, "dimensions_of_bonding": 3, "is_polar": false, "nearest_neighbours_Å": {"Sr–Br": 2.92, "Sr–I": 3.13, "Rb–I": 3.55}, "neighbours": {"Rb": "7 I (1 at 3.55, 2 at 3.87 and 4 at 4.33 Å) and 2 Br at 4.04 Å", "Sr": "2 Br at 2.92 Å and 4 I (2 at 3.13 and 2 at 3.22 Å) [SrBr₂I₄ octahedron]", "I1": "2 Sr at 3.13 Å (180° apart) and 4 Rb at 3.87 Å", "I2": "1 Sr at 3.22 Å and 5 Rb (1 at 3.55 and 4 at 4.33 Å)", "Br": "2 Sr at 2.92 Å (180° apart) and 4 Rb at 4.04 Å"}, "lowest_mixture_of_other_formulas": [{"formula": "RbI", "space_group": "Fm-3m", "share_of_atoms": 0.571, "formation_energy_eV_per_atom": -1.71, "structure_is_from": "the Materials Project"}, {"formula": "SrIBr", "space_group": "Pnma", "share_of_atoms": 0.429, "formation_energy_eV_per_atom": -2.214, "structure_is_from": "our own calculations"}], "energy_above_that_mixture_meV_per_atom": 77}, "notes_on_the_results": {"notes": ["Through its 4 I and 2 Br, Sr shares corners with 4 Sr (Sr–Br/I–Sr 180°). That count leaves out Rb.", "No moments survive from a start with parallel spins.", "The band gap is indirect, from the zone-boundary point k = (0.5, 0.5, 0) to Γ. The least direct gap lies at Γ. Here k is in the reciprocal axes of the conventional cell."], "on_the_method": {"known_error": "On compounds with a large volume per atom in our tests, it missed measured formation enthalpies by 0.06 eV per atom and volumes by 1.7% on average. Its competing phases and elements may have used any of our builds. Put on one zero, their energies agreed within 0.13 meV per atom in nine of ten, but about one magnetic run in fifty ended in another state."}}, "run_times": {"relaxation_and_ground_state": ["The learned potential PET-MAD, first guess at the structure, which DFT may not use (7 atoms): 16 s on 4 vCPUs (AMD EPYC).", "Our DFT code, r²SCAN+rVV10 single point, 2 runs (7 atoms): 9 s (24 k-points) and 16 s (32 k-points, spin-polarised) on 4 vCPUs (Intel Xeon).", "Our DFT code, r²SCAN+rVV10 relaxation (7 atoms, 32 k-points, 7 steps): 23 s on 4 vCPUs (Intel Xeon).", "Our DFT code, r²SCAN+rVV10 relaxation (7 atoms, 144 k-points, 2 steps): 7 s on 16 vCPUs (Intel Xeon).", "Our DFT code, r²SCAN+rVV10 single point with band energies (7 atoms, 32 k-points, bands at 61 k-points): 8 s on 16 vCPUs (Intel Xeon).", "Our DFT code, r²SCAN+rVV10 single point with band energies (7 atoms, 32 k-points, bands at 19 k-points): 16 s on 4 vCPUs (Intel Xeon).", "Our DFT code, r²SCAN+rVV10+SOC single point with band energies, 2 runs (7 atoms, 24 k-points): 11 s (bands at 10 k-points) and 12 s (with a search for the band edges over many further k-points) on 16 vCPUs (Intel Xeon).", "Together these used 15 vCPU-minutes."]}}